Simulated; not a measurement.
{"formula": "Rb2ZrSi3O9", "space_group": "P6_3/m", "property": "electric field gradients and quadrupole couplings", "method": {"name": "r²SCAN", "program": "dft", "known_error": "In our tests on 74 crystals, 83 quadrupole couplings of various elements lay typically 10% from the measured ones, and within 25% four times in five, though small ones can be far off."}, "notes": ["The gradients are for atoms at rest. Vzz is the tensor's principal value of largest size. A coupling is the size of eQVzz/h, for the isotope's tabulated quadrupole moment Q (Stone, IAEA, INDC(NDS)-0833, 2021). A site's number counts its element's sites in the structure's order.", "The remaining notes are on the crystal's structure and ground state.", "The gap in r²SCAN is typically 20 to 30% too narrow, by our tests."], "caution": "Some of these results are doubtful; see the notes after them.", "structure": {"cell": {"a": 7.065, "c": 10.265}, "sites": [["Rb", "4f", "1/3", "2/3", 0.0589], ["Zr", "2b", 0, 0, 0], ["Si", "6h", 0.3873, 0.1359, 0.25], ["O", "6h", 0.4948, 0.4035, 0.25], ["O", "12i", 0.034, 0.777, 0.6172]], "relaxed_in": "r²SCAN", "starting_structure": "a guess, made by putting other elements into another crystal's structure, and relaxing or resizing it with learned potentials"}, "values": {"sites": {"Rb": {"Vzz_1e21_V_per_m2": 6.16, "asymmetry": 0.0, "Vzz_axis": "along c", "isotope": "87Rb", "quadrupole_coupling_size_MHz": 19.9, "highest_NQR_line_MHz": 9.95}, "Zr": {"Vzz_1e21_V_per_m2": -2.03, "asymmetry": 0.0, "isotope": "91Zr", "quadrupole_coupling_size_MHz": 8.63, "highest_NQR_line_MHz": 2.59}, "Si": {"Vzz_1e21_V_per_m2": 3.32, "asymmetry": 0.93}, "O1": {"Vzz_1e21_V_per_m2": 7.66, "asymmetry": 0.39, "isotope": "17O", "quadrupole_coupling_size_MHz": 4.74, "highest_NQR_line_MHz": 1.38}, "O2": {"Vzz_1e21_V_per_m2": 4.89, "asymmetry": 0.04, "isotope": "17O", "quadrupole_coupling_size_MHz": 3.03, "highest_NQR_line_MHz": 0.908}}}, "ground_state": {"method": "r²SCAN", "program": "dft", "energy_above_hull_meV_per_atom": 0, "magnetic_order": "none"}, "notes_on_the_results": {"notes": ["Where the asymmetry is near 1, Vzz's sign and axis say little."]}, "run_times": {"this_property": ["r²SCAN single point with electric field gradients (30 atoms, 108 k-points): 10 s on 16 vCPUs (Intel Xeon)."]}}